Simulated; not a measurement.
{"formula": "BaHfSe3", "space_group": "Cmcm", "property": "Bader charges", "method": {"name": "r²SCAN+rVV10, with Bader's analysis of the density", "program": "our DFT code", "known_error": "In our tests on over 100 crystals, our DFT code's and VASP's mean charges of an element differed by 0.01 e in the median, and by about 0.3 e at most, in perchlorates, where our DFT code's match a calculation with all the electrons."}, "notes": ["Sites are numbered by element in the order of the structure's list, and are given only where an element's atoms differ by 0.05 e or more.", "A Bader charge is not an oxidation state: in a salt it's usually smaller, and in an alloy it also counts how the atoms share the space.", "Our own script averages the atoms' charges, and gives any maximum of the density on a bond between two like atoms of a non-metal or metalloid to those atoms.", "The values leave out spin–orbit coupling."], "caution": "The crystal's structure or ground state is in some doubt; see the notes after the results.", "structure": {"cell": {"a": 5.17, "b": 21.628, "c": 5.225}, "sites": [["Ba", "4c", 0, 0.1603, 0.25], ["Hf", "4c", 0, 0.4277, 0.25], ["Se", "4c", 0, 0.31, 0.25], ["Se", "4c", 0, 0.5588, 0.25], ["Se", "4c", 0, 0.9352, 0.25]], "relaxed_in": "r²SCAN+rVV10", "starting_structure": "a calculated one from the Alexandria database"}, "values": {"mean_charges_e": {"Ba": 1.49, "Hf": 2.08, "Se": -1.19}, "charges_of_unlike_sites_e": {"Se1": -1.25, "Se2": -1.19, "Se3": -1.13}, "mean_basin_volumes_Å3": {"Ba": 28.8, "Hf": 13.0, "Se": 34.8}}, "ground_state": {"method": "r²SCAN+rVV10", "program": "our DFT code", "energy_above_hull_meV_per_atom": 100, "magnetic_order": "none"}, "repeats": [{"of": "Bader's analysis", "report": ["The program critic2 divided VASP's r²SCAN+rVV10 density of our DFT code's structure among the atoms by Bader's method.", "Bader charges, in e, as each element's mean: Ba +1.49, Hf +2.03 and Se −1.17.", "Where an element's atoms differ, their charges by site are: Se1 −1.23, Se2 −1.17 and Se3 −1.12."]}], "notes_on_the_results": {"notes": ["The remaining notes are on the crystal's structure and ground state.", "The crystal lies 100 meV per atom above another structure of this formula, one from our own calculations in space group Pnma.", "At its size, the gap in r²SCAN+rVV10 is typically 20 to 40% too narrow, by our tests, and can be under half the real one."]}, "run_times": {"this_property": ["Our DFT code, r²SCAN+rVV10 single point with Bader charges (10 atoms, 189 k-points): 73 s on 4 vCPUs (Intel Xeon)."]}}